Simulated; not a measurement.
{"material": "amorphous SiO₂/largely crystalline HfO₂ with an oxide layer of 75% Sm and 25% Ga", "family": "dipole layers between amorphous silica and largely crystalline hafnia", "design": {"dopant": "Sm", "codopant": "Ga", "share": 25}, "added_cations_1e14_per_cm2": {"Ga": 1.81, "Sm": 5.44}, "method": "Learned potentials made this structure. NEP89 quenched the two films, and PET-MAD relaxed them, and then, with every mass set to 25 u, melted the middle of the stack at 5000 K, held it at 3200 K for 4.5 ps, cooled it to 1400 K in 9 ps and then to 100 K, and relaxed it. r²SCAN in our DFT code at 500 eV (PAW, Γ point, dipole correction) then relaxed it for up to 12 steps, towards 0.12 eV/Å. Atoms tagged 0 stayed where the potentials put them, and those tagged 2 moved as one body. The undoped stacks' and crystalline oxides' values were calculated beforehand in our DFT code, with the same PAW files. A threshold shift is the vacuum step of a blank, which is the same stack with a layer of HfO₂, less this stack's. The learned potential is poor for open 4f shells, so it melted Y in place of Sm, and only the DFT relaxation tells the two apart. There Sm is trivalent, with its 4f electrons held in the core, so their levels are left out of the gap.", "check_against_measurements": {"summary": "This method missed its check against measured shifts twice. At first, against the stack with no layer, only three of La, Al, Y, Mg and Sc had the right sign, where four were asked. The blank was brought in after that, and Ti, Ta, Sr and three lanthanides were tried, the last with Y standing in for them in the melt. Differences between layers were then 0.32 V off (root mean square), where 0.25 was allowed and predicting no change gives 0.44. Against the blank, ten of the 11 shifts were too negative, and two of the three measured as positive weren't reproduced. The most negative shift was about twice the largest reported for it, and for the four new elements with negative measured shifts, differences were no better than predicting none. So the check supports a large change's direction, and not its size. Most measured doses are unknown, and two values are inferred from abstracts. The other elements, and the gap, thickness and energy, are unchecked.", "properties": {"threshold shift": {"bar": "missed, with differences between layers 0.32 V off, where 0.25 was allowed and predicting no change gives 0.44, and two of three measured positive shifts not reproduced", "least_change_taken_as_resolved": "0.75 V"}}}, "limits": "There is no silicon channel, gate metal or fixed charge, and the layer was put at the interface by hand. The potentials have no explicit long-range electrostatics. PET-MAD's energies favour large dipoles more than r²SCAN's do, so it probably exaggerates differences between layers. The slab's free faces can set its gap. The melt's height is fixed by an assumed volume for each oxide, which the added thickness mostly repeats.", "caution": "Some of these results are doubtful; see the notes after them.", "zero_of_the_shifts": "The blank only adds HfO₂ to HfO₂, which should shift nothing, yet its vacuum step lies 0.26 ± 0.05 V from that of the stack with no layer, for an unknown cause. So the zero of these shifts is unsure by about that much, and those from the blank were mostly more negative than the measured ones.", "cells": 126, "threshold_shift_V": {"mean": -0.354, "standard_error": 0.072}, "added_thickness_angstrom": {"mean": 2.627, "standard_error": 0.024}, "slab_gap_r2SCAN_plus_HSE06_opening_eV": {"mean": 4.967, "standard_error": 0.045}, "energy_per_cation_from_crystalline_oxide_eV": {"mean": -0.122, "standard_error": 0.028}, "single_cells_shifts_V": [0.63, -0.76, -1.33, -0.91, -0.35, -0.1, -0.32, 0.05, -1.02, -0.74, -0.33, -0.98, -1.18, 0.27, -0.47, -1.55, -0.7, -0.41, -0.23, 0.02, -0.64, -1.14, 0.25, -0.01, -0.38, 0.67, -1.38, -1.21, -1.02, -0.11, 0.32, -0.41, -0.52, -1.06, -0.02, -1.85, -0.12, 0.07, -1.52, -1.09, 0.44, -0.35, -1.02, -1.36, -1.17, -1.15, -1.14, 0.27, 0.47, -0.83, 1.92, -0.1, 0.27, 0.05, 1.47, 0.04, -1.53, -0.56, 1.17, -1.32, -0.3, -1.31, 0.6, -0.87, 0.21, -0.81, -0.75, -0.54, -1.56, -0.52, -1.01, 1.06, 1.5, -0.57, -0.64, -0.23, -0.33, -1.06, 0.46, -0.29, -0.19, -1.32, 0.1, 0.1, 0.08, -0.55, 0.76, -1.37, -0.25, 0.75, 0.0, 0.12, -1.06, -0.63, 0.78, -0.12, -0.99, -1.28, -1.08, 0.13, 3.17, 0.66, 0.25, -0.71, -1.67, -0.21, 0.54, -0.8, 0.54, -0.67, -0.04, -1.19, 0.58, -0.09, 0.52, -2.07, -0.09, -0.03, -0.01, -0.52, -0.14, -0.74, -1.41, -0.39, -0.44, -0.71], "report": "Means over 126 cells, each ± its standard error. Learned potentials melted, quenched and relaxed them, and r²SCAN relaxed their middles further.\nLeft out: 2 because the gap was under 0.2 eV.\nThreshold shift from the blank: −0.35 ± 0.07 V. Single cells scatter by 0.81 V, with quartiles of −1.00, −0.37 and +0.08 V.\nThat is a dipole of −0.13 ± 0.03 D for each added cation, counted positive where the hafnia's side is positive.\nFrom the stack with no layer, the shift would be −0.10 ± 0.07 V. The check against measurements didn't settle which zero is better.\nFormal ionic charges on the same atoms, with no electronic screening, would give −0.56 ± 0.31 V from the blank.\nIn 4 of the cells, HSE06 at fixed atoms moves the shift by −0.01 ± 0.02 V. That isn't included.\nNo measured shift was compared for Ga.\nNo measured shift was compared for Sm.\nGa: effective coordination number 4.1, with Ga–O bonds of 1.86 Å. Of its oxygens, 36% also bind Si and 54% Hf. Its depths have a standard deviation of 2.2 Å.\nSm: effective coordination number 5.4, with Sm–O bonds of 2.33 Å. Of its oxygens, 43% also bind Si and 60% Hf. Its depths have a standard deviation of 1.9 Å.\nAgainst the stack with no layer, Si–O–Si bridges change by −2.3 ± 0.2 a cell, and oxygens on just one Si by +4.7 ± 0.3. Against the blank, whose HfO₂ itself opens about two bridges, they change by −0.3 ± 0.2 and +0.6 ± 0.3.\nThickness added to the stack with no layer: +2.63 ± 0.02 Å. The melt was held 2.64 Å taller, by an assumed 36.4 Å³ for each added cation with its oxygen, so this thickness mostly repeats an input.\nGap of the whole slab: 4.97 ± 0.05 eV, against 5.09 in the blank. It is r²SCAN's mean of 3.95 eV, plus the 1.02 eV that HSE06 adds in 4 of the cells.\nIn r²SCAN the highest filled state lies 95% on O, with 30% in the two unmelted outer layers. In r²SCAN the lowest empty state lies 49% on O, 36% on Hf, 7% on Sm, with 44% in the two unmelted outer layers. A state's shares are as our DFT code divides it among the atoms, and another division would give other shares.\nEnergy to take in a cation from Ga₂O₃ (space group 12, relaxed in r²SCAN in VASP) and Sm₂O₃ (space group 206, relaxed in r²SCAN in VASP): −0.12 ± 0.03 eV. It includes what the fast quench leaves in the glass.\nThe learned potential is poor for open 4f shells, so it melted Y in place of Sm, and only the DFT relaxation tells the two apart. There Sm is trivalent, with its 4f electrons held in the core, so their levels are left out of the gap.\nr²SCAN's root mean square force on the melted atoms was 0.50 eV/Å before it relaxed them. The largest force left in a cell has a median of 0.11 eV/Å, and is at most 2.48.", "notes_on_the_results": {"known_limit": "Where our DFT code holds a lanthanide's 4f shell in the core, it uses pslibrary's PAW files with an added f projector. That projector was set by agreement with VASP, so a repeat in VASP isn't wholly independent. "}, "run_times": ["melt and quench of 2 cells with the learned potential PET-MAD, 64 runs (164 atoms): 3,313 to 5,301 s each on 4 vCPUs (AMD EPYC, Intel Xeon).", "r²SCAN relaxation in our DFT code, 128 runs (164 atoms): 157 to 1,051 s each on 16 vCPUs (AMD EPYC, Intel Xeon).", "HSE06 single point in our DFT code, 4 runs (164 atoms): 526 to 1,251 s each on 16 vCPUs (AMD EPYC, Intel Xeon)."]}